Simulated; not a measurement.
{"formula": "FeRhPtCu", "space_group": "F-43m", "property": "magnetic ground state among collinear orders", "method": {"name": "r²SCAN", "program": "dft", "known_error": "On metals of V to Ni other than oxides and halides in our tests, it told rightly whether a magnet has a net moment or is an antiferromagnet in 82 of 96, made strong magnets' net moments 14% too large on average, and gave moments to 13 of 22 that have no magnetic order. Its competing phases and elements may have used any of our builds. Put on one zero, their energies agreed within 0.13 meV per atom in nine of ten, but about one magnetic run in fifty ended in another state."}, "notes": ["The moments are spins alone, and a site's is that within a sphere whose radius is about 0.4 of its atom's shortest bond.", "The values with spin–orbit coupling rest on a further run, with no atom moved and the spins started along c. All the others leave it out.", "Moments that are too large can reverse the polarisation's sign, as they do in iron.", "r²SCAN puts the magnetic metals Cr, Fe and Co too low in energy beside many of their compounds, so one that has been made can seem unstable, most of all where that element is among its competing phases.", "In our tests r²SCAN made most magnetic metals' net moments too large, a few by over half. A weak moment can be several times too large, and even a large one may not be real.", "The magnetic orders were compared without spin–orbit coupling, which is strong on Rh, and can change which is lowest."], "caution": "Some of these results are doubtful; see the notes after them.", "structure": {"cell": {"a": 5.971}, "sites": [["Fe", "4a", 0, 0, 0], ["Rh", "4c", 0.25, 0.25, 0.25], ["Pt", "4d", 0.75, 0.75, 0.75], ["Cu", "4b", 0.5, 0.5, 0.5]], "relaxed_in": "r²SCAN", "starting_structure": "a calculated one from the Alexandria database"}, "values": {"magnetic_order": "ferromagnetic", "kind_of_order_is_decided_in_this_method": true, "net_moment_μB_per_formula_unit": 4.44, "magnetisation_T": 0.97, "site_moments_μB": {"Fe": 3.4, "Rh": 0.8, "Pt": 0.41}, "spin_polarisation_at_fermi_level_percent": -22, "with_spin_orbit": {"sizes_of_spin_moments_μB": {"Fe": 3.39, "Rh": 0.79, "Pt": 0.4}, "net_spin_moment_μB_per_formula_unit": 4.42}, "without_it_on_the_same_k_points": {"sizes_of_spin_moments_μB": {"Fe": 3.4, "Rh": 0.8, "Pt": 0.41}, "net_spin_moment_μB_per_formula_unit": 4.45}, "list_of_orders": [{"order": "parallel spins", "energy_meV_per_magnetic_atom": 0}, {"order": "spins opposed in 1/4 of the Fe–Fe pairs at 4.22 Å and half at 5.97 Å", "energy_meV_per_magnetic_atom": 155}, {"order": "spins opposed in 2/3 of the Fe–Fe pairs at 4.22 Å and none at 5.97 Å", "energy_meV_per_magnetic_atom": 228}, {"order": "spins opposed in half of the Fe–Fe pairs at 4.22 Å and all at 5.97 Å", "energy_meV_per_magnetic_atom": 230}]}, "ground_state": {"method": "r²SCAN", "program": "dft", "energy_above_hull_meV_per_atom": 8}, "notes_on_the_results": {"notes": ["By their coarse meshes of k-points, the list's energies can be several meV off.", "The polarisation is averaged over about 0.1 eV, and is negative since it favours the minority spin.", "This is the lowest state found from seven collinear starts. The list's distances and energies, per Fe, are from rougher runs with fewer k-points, on the structure relaxed from parallel spins. With the two compared states relaxed and with the full k-points, the best other state of short period (spins opposed in 2/3 of the pairs at 4.22 Å and none at 5.97 Å) lies 217 meV per Fe higher. An order that turns over less often, as with two layers up and two down, or unevenly, as with one spin in four, lies closer to parallel spins, at +155 meV per Fe in the rougher runs, but isn't counted as the best other state. The list leaves out further states, from +248 up."]}}